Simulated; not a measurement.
{"formula": "Ba8Mn8O23", "space_group": "Amm2", "property": "effective masses", "method": {"name": "r²SCAN+U without spin–orbit coupling or phonons, as the bare bands' conductivity masses, averaged over each edge's carriers at 300 K", "program": "The DFT code and BoltzTraP2 26.3.1"}, "notes": ["A carrier's mass is the harmonic mean over directions.", "The distance to the next band is the least at one k-point, among the states within 0.1 eV of the edge.", "The moments are held in their order, which a real crystal may have lost at 300 K. Another order, even of nearly the same energy, can halve or double a heavy mass.", "Values are capped at 50 mₑ. A heavier mass is only rough, and the interpolation's noise can make it far too light.", "These masses can depend strongly on the U, and with the same U two codes differed by a quarter in one of our tests. Real carriers in such a crystal may hop as small polarons, which are left out.", "The remaining notes are on the crystal's structure and ground state.", "In our tests on oxides, the gap in r²SCAN with a U missed measured ones by 0.5 eV on average, and was about as often too wide as too narrow.", "r²SCAN+U can choose the wrong magnetic order, or give one to a crystal that really has none."], "caution": "Some of these results are doubtful; see the notes after them.", "structure": {"cell": {"a": 18.991, "b": 5.679, "c": 9.926}, "sites": [["Ba", "2a", 0, 0, 0], ["Ba", "2b", 0.5, 0, 0.3266], ["Ba", "4c", 0.1242, 0, 0.6662], ["Ba", "4c", 0.246, 0, -0.0015], ["Ba", "4c", 0.3638, 0, 0.6576], ["Mn", "4c", 0.064, 0, 0.3332], ["Mn", "4c", 0.1925, 0, 0.3342], ["Mn", "4c", 0.3237, 0, 0.3291], ["Mn", "4c", 0.4289, 0, -0.0033], ["O", "2a", 0, 0, 0.4815], ["O", "4c", 0.1273, 0, 0.1858], ["O", "4c", 0.255, 0, 0.4811], ["O", "4c", 0.3739, 0, 0.1692], ["O", "4d", 0, 0.2239, 0.2591], ["O", "4e", 0.5, 0.2177, 0.0497], ["O", "8f", 0.1272, 0.2238, 0.4075], ["O", "8f", 0.255, 0.2211, 0.2598], ["O", "8f", 0.3782, 0.249, 0.905]], "relaxed_in": "r²SCAN+U (U = 1.7 eV on Mn)", "starting_structure": "a calculated one from the Materials Project"}, "values": {"electron_mass_mₑ": 44, "electron_masses_by_direction_mₑ": {"along b": 24, "along c": "over 50", "along a": "over 50"}, "electron_density_of_states_mass_mₑ": 15, "effective_density_of_conduction_states_at_300_K_per_cm3": 1.4e+21, "distance_to_the_next_conduction_band_of_its_spin_eV": 0.0, "hole_mass_mₑ": 19, "hole_masses_by_direction_mₑ": {"along c": 8.4, "along b": 23, "along a": "over 50"}, "hole_density_of_states_mass_mₑ": 9.5, "effective_density_of_valence_states_at_300_K_per_cm3": 7.4e+20, "distance_to_the_next_valence_band_of_its_spin_eV": 0.0}, "ground_state": {"method": "r²SCAN+U", "program": "dft", "energy_above_hull_meV_per_atom": 0, "magnetic_order": "antiferromagnetic"}, "notes_on_the_results": {"notes": ["Electrons: 23.9 mₑ along b, 70 along c and 82 along a, with a harmonic mean of 43.9. Their density-of-states mass, with all bands and valleys, is 14.7 mₑ. At the edge's own wavevector, the next band of its spin lies 0.03 eV higher. Among the states within 0.1 eV of the edge, that vertical distance falls to zero.", "Holes: 8.42 mₑ along c, 23.3 along b and 5600 along a, with a harmonic mean of 18.5. Their density-of-states mass, with all bands and valleys, is 9.55 mₑ. At the edge's own wavevector, the next band of its spin lies 0.07 eV lower. Among the states within 0.1 eV of the edge, that vertical distance falls to zero.", "The magnetic cell is twice as large as the crystal's primitive cell. That folds the bands, so the next band can be the same one, brought from another wavevector."], "on_the_method": {"known_error": "We have no test on magnets or on bands as narrow as its electrons' and holes', whose masses depend strongly on the functional and the U, and whose real carriers often hop as small polarons."}}, "run_times": {"this_property": ["r²SCAN+U single point with band energies, 9 runs (78 atoms, 48 k-points, spin-polarised): from 2.2 min (bands at 1 k-point) to 12 min (bands at 108 k-points) on 16 vCPUs (AMD EPYC), summing to 82 min.", "BoltzTraP2, band interpolation and Boltzmann transport (78 atoms, 44 bands, 61 irreducible k-points): 6 s on 4 vCPUs (AMD EPYC).", "Together these used 22 vCPU-hours."]}}